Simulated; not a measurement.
{"formula": "Rb4Sb2S5", "space_group": "Cm", "property": "effective masses", "method": {"name": "r²SCAN+rVV10 without spin–orbit coupling or phonons, as the bare bands' conductivity masses, averaged over each edge's carriers at 300 K", "program": "The DFT code and BoltzTraP2 26.3.1", "known_error": "In our tests against HSE06 with spin–orbit coupling, r²SCAN's mean masses were 8% off for the electrons of 12 semiconductors and 13% off for the holes of nine, which were mostly too light."}, "notes": ["A carrier's mass is the harmonic mean over directions.", "The distance to the next band is the least at one k-point, among the states within 0.1 eV of the edge.", "Spin–orbit coupling on its heavy atoms can change the masses markedly.", "Coordinates of k are in the reciprocal axes of the conventional cell.", "The remaining notes are on the crystal's structure and ground state.", "The gap in r²SCAN+rVV10 is typically 20 to 30% too narrow, by our tests."], "structure": {"cell": {"a": 10.532, "b": 7.873, "c": 9.321, "beta": 106.07}, "sites": [["Rb", "2a", 0, 0, 0], ["Rb", "2a", 0.0899, 0, 0.5695], ["Rb", "2a", 0.3407, 0, 0.3554], ["Rb", "2a", 0.6614, 0, 0.6332], ["Sb", "2a", 0.4264, 0, 0.8785], ["Sb", "2a", 0.7122, 0, 0.2592], ["S", "2a", 0.6732, 0, 0.9842], ["S", "4b", 0.0782, 0.2651, 0.2904], ["S", "4b", 0.4069, 0.2281, 0.7034]], "relaxed_in": "r²SCAN+rVV10", "starting_structure": "a calculated one from the Alexandria database"}, "values": {"electron_mass_mₑ": 1.4, "electron_masses_by_direction_mₑ": {"along b": 0.96, "at 11° from [101]": 1.0, "at 3° from [10−1]": 6.0}, "electron_density_of_states_mass_mₑ": 2.0, "effective_density_of_conduction_states_at_300_K_per_cm3": 6.9e+19, "conduction_bottom_at": "zone-boundary point k = (1, 0, 0)", "distance_to_the_next_conduction_band_eV": 0.35, "hole_mass_mₑ": 1.7, "hole_masses_by_direction_mₑ": {"at 5° from a": 0.99, "along b": 2.1, "at 5° from the normal to the ab plane": 3.8}, "hole_density_of_states_mass_mₑ": 1.7, "effective_density_of_valence_states_at_300_K_per_cm3": 5.5e+19, "valence_top_at": "zone-boundary point k = (1, 0, −0.5)", "distance_to_the_next_valence_band_eV": 0.22}, "ground_state": {"method": "r²SCAN+rVV10", "program": "dft", "energy_above_hull_meV_per_atom": 31, "magnetic_order": "none"}, "run_times": {"this_property": ["r²SCAN+rVV10 single point with band energies, 5 runs (11 atoms, 30 k-points): from 11 s (bands at 46 k-points) to 31 s (bands at 320 k-points) on 16 vCPUs (Intel Xeon), summing to 2.1 min.", "BoltzTraP2, band interpolation and Boltzmann transport (11 atoms, 5 bands, 540 irreducible k-points): 4 s on 4 vCPUs (AMD EPYC).", "Together these used 33 vCPU-minutes."]}}